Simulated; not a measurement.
{"material": "amorphous Si₆₃Al₃₇ oxynitride with 19% N", "nominal_atomic_percent": {"Al": 13.92, "N": 11.85, "O": 50.52, "Si": 23.71}, "how_its_cells_were_made": "The learned potential PET-MAD-S 1.6 cooled 6 melts of about 101 atoms (starting temperature 3600 to 4100 K) at 80 to 91 K/ps, with its pressure corrected to DFT's, to 45% of their starting temperature, and then to 300 K in a few ps. VASP, in r²SCAN+rVV10 without spin, then relaxed each glass's atoms and volume at 0 K. Springs kept the hot anions from pairing. So fast a quench leaves more disorder than a real glass has, and the composition may really crystallise or unmix.", "cell": "Number 2 of 6. One cell's values scatter about the glass's.", "atoms_in_the_cell": {"Al": 14, "N": 12, "O": 51, "Si": 24}, "structure": {"method": "A learned potential's quench, last relaxed in r²SCAN+rVV10 by our DFT code.", "cubic_cell_side_angstrom": 11.065, "positions_angstrom": {"Al": [[1.03, 4.6, 4.61], [7.45, 10.43, 5.44], [9.7, 1.86, 8.79], [3.32, 10.7, 8.92], [6.6, 9.09, 8.83], [10.01, 9.84, 3.48], [10.2, 0.53, 5.96], [4.62, 5.45, 2.6], [7.62, 4.55, 2.43], [4.94, 1.95, 10.33], [10.3, 0.1, 0.03], [7.75, 2.38, 6.57], [2.04, 3.2, 2.55], [4.95, 6.24, 8.74]], "N": [[9.17, 1.35, 10.46], [3.7, 0.42, 10.71], [3.84, 5.49, 7.56], [2.23, 11.06, 1.67], [0.51, 10.63, 3.98], [5.09, 6.2, 0.96], [2.43, 5.41, 5.46], [3.8, 8.77, 1.1], [7.62, 3.85, 5.53], [4.19, 7.74, 6.02], [2.62, 2.88, 6.77], [2.64, 8.98, 3.81]], "O": [[0.19, 2.57, 8.39], [2.85, 0.58, 4.87], [4.05, 7.29, 9.81], [5.97, 7.58, 8.03], [6.11, 4.93, 3.49], [0.66, 1.31, 6.02], [1.95, 3.03, 4.34], [5.0, 10.29, 8.18], [1.8, 9.71, 6.26], [0.73, 1.97, 2.45], [9.81, 8.26, 2.87], [9.22, 10.31, 5.09], [6.77, 8.99, 6.11], [8.68, 3.37, 3.13], [8.37, 6.08, 2.54], [7.03, 10.98, 3.83], [10.84, 8.91, 7.68], [7.01, 11.03, 9.22], [2.38, 0.95, 8.4], [0.76, 0.84, 10.64], [1.69, 7.18, 1.87], [8.24, 2.51, 8.16], [6.79, 0.72, 6.61], [6.1, 5.3, 9.61], [9.76, 0.18, 7.72], [6.16, 8.59, 10.64], [5.02, 10.98, 2.06], [5.21, 1.85, 8.59], [3.52, 4.16, 2.4], [8.53, 7.85, 0.59], [10.42, 10.82, 1.82], [5.21, 9.27, 4.12], [1.72, 7.32, 7.27], [2.26, 9.36, 8.83], [10.55, 6.27, 1.1], [0.99, 4.76, 2.74], [7.82, 10.46, 0.49], [10.21, 9.8, 10.04], [2.44, 3.41, 9.38], [6.86, 4.18, 0.93], [3.97, 7.05, 3.26], [4.46, 3.71, 10.85], [8.29, 9.0, 8.44], [6.41, 6.29, 5.72], [10.45, 4.23, 5.0], [9.14, 1.91, 5.46], [6.68, 8.89, 2.14], [6.4, 1.6, 0.07], [4.91, 3.98, 5.61], [2.41, 2.59, 0.75], [1.85, 5.11, 0.27]], "Si": [[7.65, 0.76, 10.62], [9.08, 3.45, 4.68], [2.87, 8.08, 2.38], [1.94, 10.25, 4.76], [0.75, 0.39, 2.52], [3.48, 4.3, 6.37], [2.14, 1.0, 0.28], [5.77, 4.91, 0.05], [2.95, 6.58, 6.59], [5.9, 7.67, 6.39], [1.38, 8.86, 7.59], [0.96, 5.8, 1.48], [5.99, 0.57, 8.07], [2.05, 1.89, 5.51], [9.73, 9.72, 8.53], [3.76, 10.5, 1.16], [6.01, 10.1, 3.0], [2.77, 3.88, 10.84], [1.77, 2.42, 8.23], [4.72, 7.64, 0.14], [7.39, 8.94, 0.7], [4.04, 8.26, 4.46], [9.33, 7.11, 1.83], [6.27, 4.76, 5.15]]}}, "density": {"method": "The volume that VASP's r²SCAN+rVV10 gave after the learned potential's quench.", "known_error": "It was 4% from the measured density (root mean square) in 45 oxide glasses and dense films.", "g_per_cm3": 2.5}, "thermal_conductivity": {"method": "Calculated by the harmonic theory of Allen and Feldman, in r²SCAN+rVV10 without spin, by our plane-wave PAW DFT code. That relaxed the cell's atoms again at its volume, to 0.003 eV/Å, and found its force constants by perturbation theory, at 500 eV and Γ. They were interpolated to 4×4×4 wavevectors, with the long-ranged forces of the Born charges. A mode's diffusivity sums its couplings to the others by the heat flux, and we gave that sum's delta function a Gaussian's standard deviation of 1.5 meV, which is four spacings of the lower half of the modes. The modes have Bose–Einstein statistics, and the structure is frozen at every temperature. Anharmonicity, the long free paths of sound waves, any electrons' heat and a film's interfaces are left out.", "known_error": "It usually reads low, and it failed its check on films. For about 55 bulk oxide glasses at room temperature, it gave a median 0.8 of the measured value, and 0.65 to 1.1 for eight in ten. About a quarter of those were measured as diffusivities, which we multiplied by our own heat capacities. For 19 oxide and nitride films the median was 0.8 too, but that range was 0.5 to 1.6, and it predicted the changes between one laboratory's films no better than assuming none. In–Zn and In–Ga–Zn oxides read 0.45 to 0.75, and no oxide of Hf or Zr could be checked. Other temperatures are nearly unchecked, and the cold values can be much lower still, as Si₃N₄'s was at 100 K.", "at_300_k_w_per_m_k": 1.01, "along_x_y_and_z_at_300_k_w_per_m_k": [1.01, 0.973, 1.04], "by_temperature_w_per_m_k": {"100 K": 0.448, "150 K": 0.659, "200 K": 0.812, "250 K": 0.924, "300 K": 1.01, "400 K": 1.12, "500 K": 1.19, "600 K": 1.23}}, "dielectric_response": {"method": "Perturbation theory in r²SCAN+rVV10 by our DFT code, on a shifted 2×2×2 mesh, with the ions' part from the harmonic modes at Γ. One soft mode can dominate that part in a cell.", "known_error": "These weren't themselves checked against measurements. In 356 oxide cells both constants were a median 2% above those of a method in VASP, whose static constant erred by about 25% against measured oxides. That one was 1.6 to 1.8 times too high for five of nine films with much La or Zr, and only 0.4 to 0.6 of the four highest measured constants, those of Nb₂O₅, SrTa₂O₆, LaLuO₃ and a bismuth borate.", "electronic_dielectric_constant": 2.55, "static_dielectric_constant": 5.56, "mean_born_charges_e": {"Al": 2.72, "N": -2.06, "O": -1.73, "Si": 3.12}}, "run_times": ["r²SCAN+rVV10 relaxation, perturbation theory with a field and Allen–Feldman sums in our DFT code (101 atoms): 368 s on 16 vCPUs (AMD EPYC)."]}